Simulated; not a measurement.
{"formula": "Cs2HgCdCl6", "space_group": "Fm-3m", "property": "band gap", "method": {"name": "HSE06, without phonons or spin–orbit coupling, but for the values that name the coupling", "program": "dft", "known_error": "In our tests on 31 oxides and halides of Zn, Cd, Ga, In, Ge, Sn or Sb, HSE06's gap was nearly always narrower than the measured one, by 0.55 eV on average."}, "notes": ["The change that spin–orbit coupling makes to the gap is from HSE06 made self-consistent with it."], "structure": {"cell": {"a": 10.502}, "sites": [["Cs", "8c", 0.25, 0.25, 0.25], ["Hg", "4a", 0, 0, 0], ["Cd", "4b", 0.5, 0.5, 0.5], ["Cl", "24e", 0.2521, 0, 0]], "relaxed_in": "r²SCAN+rVV10", "starting_structure": "a calculated one from the Alexandria database"}, "values": {"band_gap_eV": 1.74, "gap_type": "direct", "valence_top_at": "Γ", "conduction_bottom_at": "Γ", "least_direct_gap_eV": 1.74, "band_gap_with_spin_orbit_eV": 1.71, "least_direct_gap_with_spin_orbit_eV": 1.71}, "ground_state": {"method": "r²SCAN+rVV10", "program": "dft", "energy_above_hull_meV_per_atom": 7, "band_gap_eV": 1.06, "band_gap_with_spin_orbit_eV": 1.03, "magnetic_order": "none"}, "notes_on_the_results": {"notes": ["The remaining notes are on the crystal's structure and ground state.", "The crystal's relaxation began in space group I4/mmm with 10 atoms in the primitive cell, and ended within 0.03 Å of the higher symmetry of space group Fm-3m."]}, "run_times": {"this_property": ["HSE06 single point with band energies (10 atoms, 75 k-points, bands at 3 k-points): 13 s on 16 vCPUs (AMD EPYC).", "HSE06 single point (10 atoms, 16 k-points): 10 s on 16 vCPUs (Intel Xeon).", "HSE06+SOC single point (10 atoms, 16 k-points): 73 s on 16 vCPUs (Intel Xeon).", "Together these used 26 vCPU-minutes."]}}